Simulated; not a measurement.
{"formula": "MnB2", "space_group": "Pmmn", "property": "magnetocrystalline anisotropy and orbital moments", "method": {"name": "r²SCAN with spin–orbit coupling, in the projected form, by second variation, summed by tetrahedra", "program": "dft", "known_error": "On 20 ferromagnetic metals in our tests, given their measured structures and orders, it had the measured easy direction for 16 and the anisotropy constant within a factor of two for 10, but another order can reverse its sign. r²SCAN has no unique form for spins that can tilt. On 60 random magnets with small cells, in the DFT code but with smearing, older PAW data and coarser k-meshes, the spin–orbit part in its multicollinear form, which we trust less, differed from the projected form's by a median of 21%, and had the other sign for 6. In the projected form, second variation came within 10% of self-consistent runs for 56 of the 58 of those that had both."}, "notes": ["In the calculated order, spins are opposed in half of the Mn–Mn pairs at 2.77 Å and in all at 2.83 Å. The real crystal's pattern can be another.", "The anisotropy is for 0 K, and includes the dipolar energy. We haven't tested the orbital moments against measurements.", "The remaining notes are on the crystal's structure and ground state.", "A non-collinear magnetic order, of which none was calculated, may be lower.", "r²SCAN can give a metal moments that are too large, or that the real one lacks, and can choose the wrong order."], "caution": "The crystal's structure or ground state is in some doubt; see the notes after the results.", "structure": {"origin_choice": 2, "cell": {"a": 2.833, "b": 4.321, "c": 3.828}, "sites": [["Mn", "2a", 0.25, 0.25, 0.1323], ["B", "4e", 0.25, 0.046, 0.6327]], "relaxed_in": "r²SCAN", "starting_structure": "a calculated one from the Alexandria database"}, "values": {"anisotropy_constant_MJ_per_m3": 0.17, "anisotropy_energy_meV_per_magnetic_atom": 0.024, "easy_axis": "[310]", "hard_axis": "c", "direction_is_clear_of_the_k_point_error": true, "orbital_moments_μB": {"spins along [310]": {"Mn": 0.002}, "spins along [−0.77 1 0]": {"Mn": 0.005}}}, "ground_state": {"method": "r²SCAN", "program": "dft", "energy_above_hull_meV_per_atom": 93, "magnetic_order": "antiferromagnetic"}, "notes_on_the_results": {"notes": ["Spin–orbit coupling is added to the collinear state by second variation. In r²SCAN the spin moments within atomic spheres are Mn ±1.11 μB.", "The easiest direction is [310]. Spins along [−0.77 1 0] cost 0.0243 meV per magnetic atom more, and along c, the hardest, 0.0305. The barrier between the first two is K = 0.166 MJ/m³, to within about 0.005 from the k-points and how they are summed. The order has less symmetry than the crystal, and these directions are for one of its domains.", "In meV per magnetic atom, the energy along [−0.77 1 0] less that along [310] is made of +0.0355 from spin–orbit coupling in second variation with smearing, +0.0013 from removing the smearing and −0.0126 from the dipolar fields between the atoms (without a sample's shape). Half the change in each element's spin–orbit energy is Mn +0.0351, B +0.0001. That splits what two elements cause together equally between them, and would add up to the first part if second order were exact.", "Orbital moments are means over a site's atoms, projected on orthogonalised (Löwdin) atomic orbitals, in second variation, and positive where parallel to the atom's spin.", "The dipolar part is summed over the spin density of the run without spin–orbit coupling. It leaves out each atom's field on itself, taking an atom to be all the points that lie nearest to it. With touching spheres as the atoms, it would be −0.0117 meV per magnetic atom, in place of −0.0126.", "In its projected form, r²SCAN sees the spin density only along the direction that is being tested, so a tilt of the spins away from that direction has no exchange field.", "The finest k-mesh has 3,584 points. The directions' energies are summed on it by tetrahedra, which have no smearing but converge more slowly with the k-mesh. The density, the spin and orbital moments and the elements' shares have a Gaussian smearing of 0.1 eV. The PAW data and the cutoff, of 528 eV, are the defaults of the DFT code.", "The remaining notes are on the crystal's structure and ground state.", "Another structure of this formula, a measured one (COD 9015638) in space group P6/mmm, lies 89 meV per atom below the crystal."]}, "run_times": {"this_property": ["r²SCAN single point (12 atoms, 448 k-points, spin-polarised): 12 s on 4 vCPUs (Intel Xeon).", "NumPy and SciPy, dipolar sum over the spin density: 3 s on 4 vCPUs (Intel Xeon).", "r²SCAN single point with force-theorem magnetic anisotropy, continued from the converged state (12 atoms, 448 k-points, 3,584-point k-mesh for the non-self-consistent bands, spin-polarised): 3.8 min on 4 vCPUs (Intel Xeon).", "Together these used 16 vCPU-minutes."]}}